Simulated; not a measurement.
{"series": "On surfaces of Al₂O₃ that end in a halide, AlH(CH₃)₂ hands one H to a metal atom, and leaves with one of the surface's halogen atoms", "what_changes": "the face or the site", "about": "These values are gathered from the members' own records, and the series may have further members that aren't given here. A pair of members is compared in the methods that have both. The methods disagree on it if two put it in opposite orders, each by more than any stated margin, and it's otherwise too close to tell if one is within that margin. Signs are counted likewise. A percentage is null where the mean size is within the margin. Agreement between methods doesn't show that they're right.", "quantities": [{"quantity": "the barrier from the lowest earlier minimum on the surface to the saddle, in eV", "methods_and_checks": ["A model of a step in thermal atomic layer etching. Materials and reagents are varied systematically, so this pair needn't be a known or workable etch. A star marks what is bound to the surface. Each gas is the one written molecule, though some would condense or form dimers, as those of Al and Ga do strongly. Plane-wave PAW DFT on slabs in the DFT code, with no zero-point terms. A learned potential proposed the structures, r²SCAN+rVV10 converged them, and any other method is a single point on those. This sort missed our check against the temperatures at which chlorosilanes begin to exchange Cl for F on fluoride powders, which tests only an order. Over 14 cases, the path's highest point over the free reagent in r²SCAN+rVV10 put 16 of 22 like pairs (73%) in the measured order, where the mark was 75% and chance gives 50%. No other reagent or sort of surface was tested. Si(CH₃)₄, which doesn't react, lay above SiCl₄ on 5 of the 5 fluorides that have both values, where the mark was 5 of 6. No single step's measured barrier was found. RPBE has no dispersion term, so can put a state that dispersion binds, as it does a large adsorbed molecule, far too high. The methods' agreement is therefore also counted without it. A search with twice the effort and another seed led DFT to a highest saddle or a product over 0.1 eV lower in 8 of 28 repeated cases (by up to 1.19 eV), and to another sort of outcome in 3. On bare oxides alone, it found a lower one in 4 of 7. "], "members": [{"member": "amorphous Al₂O₃ with 7.2 F per nm²", "note": "F* + AlH(CH₃)₂ → H* + AlF(CH₃)₂. Al goes to a terminal F of the same Al atom. It's on the prepared surface, which can rebuild to a lower form. The path rises with no saddle."}, {"member": "fluorinated α-Al₂O₃(0001), with 10.2 F per nm²", "note": "F* + AlH(CH₃)₂ → H* + AlF(CH₃)₂. Al goes to a terminal F of the same Al atom. The Al–F bond is already made at the path's start, and its forming may have a barrier. In r²SCAN+rVV10 this path's own products lie 1.4 eV above the saddle. It's on the prepared surface, which can rebuild to a lower form. Its own record lists a doubt. Its saddle is very loose, or another motion's.", "r²SCAN+rVV10": 0.23, "HSE06-D3(BJ)": 0.28, "rev-vdW-DF2": 0.21, "RPBE": 0.29, "ωB97M-V": 0.17}, {"member": "fluorinated α-Al₂O₃(0001), with 15.3 F per nm²", "note": "F* + AlH(CH₃)₂ → H* + AlF(CH₃)₂. Al goes to a bridging F of the same Al atom. A learned potential found a lower route with no saddle. Its own record lists a doubt.", "r²SCAN+rVV10": 1.64, "HSE06-D3(BJ)": 1.62, "rev-vdW-DF2": 1.65, "RPBE": 1.84, "ωB97M-V": 1.67}], "agreement": {"margin": 0.03, "all methods but RPBE": {"on_each_member's_sign": {"agree": 2, "disagree": 0}, "on_each_pair's_order": {"agree": 1, "disagree": 0}}, "all methods": {"on_each_member's_sign": {"agree": 2, "disagree": 0}, "on_each_pair's_order": {"agree": 1, "disagree": 0}}, "HSE06-D3(BJ) against r²SCAN+rVV10": {"on_each_member's_sign": {"agree": 2, "disagree": 0}, "on_each_pair's_order": {"agree": 1, "disagree": 0}, "mean_difference": 0.015, "mean_absolute_difference_as_percent_of_the_mean_size": 3.7, "mean_absolute_difference_in_changes_between_members_as_percent_of_their_mean_size": 5.0}, "rev-vdW-DF2 against r²SCAN+rVV10": {"on_each_member's_sign": {"agree": 2, "disagree": 0}, "on_each_pair's_order": {"agree": 1, "disagree": 0}, "mean_difference": -0.005, "mean_absolute_difference_as_percent_of_the_mean_size": 1.6, "mean_absolute_difference_in_changes_between_members_as_percent_of_their_mean_size": 2.1}, "ωB97M-V against r²SCAN+rVV10": {"on_each_member's_sign": {"agree": 2, "disagree": 0}, "on_each_pair's_order": {"agree": 1, "disagree": 0}, "mean_difference": -0.015, "mean_absolute_difference_as_percent_of_the_mean_size": 4.8, "mean_absolute_difference_in_changes_between_members_as_percent_of_their_mean_size": 6.4}, "RPBE against r²SCAN+rVV10": {"on_each_member's_sign": {"agree": 2, "disagree": 0}, "on_each_pair's_order": {"agree": 1, "disagree": 0}, "mean_difference": 0.13, "mean_absolute_difference_as_percent_of_the_mean_size": 13.9, "mean_absolute_difference_in_changes_between_members_as_percent_of_their_mean_size": 9.9}}}, {"quantity": "the largest rise on the whole way from the reactants to the products, any desorption included, in eV", "methods_and_checks": ["A model of a step in thermal atomic layer etching. Materials and reagents are varied systematically, so this pair needn't be a known or workable etch. A star marks what is bound to the surface. Each gas is the one written molecule, though some would condense or form dimers, as those of Al and Ga do strongly. Plane-wave PAW DFT on slabs in the DFT code, with no zero-point terms. A learned potential proposed the structures, r²SCAN+rVV10 converged them, and any other method is a single point on those. This sort missed our check against the temperatures at which chlorosilanes begin to exchange Cl for F on fluoride powders, which tests only an order. Over 14 cases, the path's highest point over the free reagent in r²SCAN+rVV10 put 16 of 22 like pairs (73%) in the measured order, where the mark was 75% and chance gives 50%. No other reagent or sort of surface was tested. Si(CH₃)₄, which doesn't react, lay above SiCl₄ on 5 of the 5 fluorides that have both values, where the mark was 5 of 6. No single step's measured barrier was found. RPBE has no dispersion term, so can put a state that dispersion binds, as it does a large adsorbed molecule, far too high. The methods' agreement is therefore also counted without it. A search with twice the effort and another seed led DFT to a highest saddle or a product over 0.1 eV lower in 8 of 28 repeated cases (by up to 1.19 eV), and to another sort of outcome in 3. On bare oxides alone, it found a lower one in 4 of 7. "], "members": [{"member": "amorphous Al₂O₃ with 7.2 F per nm²", "note": "F* + AlH(CH₃)₂ → H* + AlF(CH₃)₂. Al goes to a terminal F of the same Al atom. It's on the prepared surface, which can rebuild to a lower form. In r²SCAN+rVV10 it is the leaving molecule's desorption (with any later settling of the surface), after the exchange, from the most strongly bound state that a separate search found, into which no path was calculated. Along the path alone it's 1.73 eV. No saddle was found on its path. Its own record lists a doubt.", "r²SCAN+rVV10": 2.24, "HSE06-D3(BJ)": 2.26, "rev-vdW-DF2": 2.03, "RPBE": 1.5, "ωB97M-V": 2.18}, {"member": "fluorinated α-Al₂O₃(0001), with 10.2 F per nm²", "note": "F* + AlH(CH₃)₂ → H* + AlF(CH₃)₂. Al goes to a terminal F of the same Al atom. The Al–F bond is already made at the path's start, and its forming may have a barrier. In r²SCAN+rVV10 this path's own products lie 1.4 eV above the saddle. It's on the prepared surface, which can rebuild to a lower form. Its own record lists a doubt.", "r²SCAN+rVV10": 1.98, "HSE06-D3(BJ)": 1.92, "rev-vdW-DF2": 1.64, "RPBE": 0.88, "ωB97M-V": 1.92}, {"member": "fluorinated α-Al₂O₃(0001), with 15.3 F per nm²", "note": "F* + AlH(CH₃)₂ → H* + AlF(CH₃)₂. Al goes to a bridging F of the same Al atom. A learned potential found a lower route with no saddle. Its own record lists a doubt.", "r²SCAN+rVV10": 1.64, "HSE06-D3(BJ)": 1.62, "rev-vdW-DF2": 1.65, "RPBE": 2.07, "ωB97M-V": 1.67}], "agreement": {"margin": 0.03, "all methods but RPBE": {"on_each_member's_sign": {"agree": 3, "disagree": 0}, "on_each_pair's_order": {"agree": 2, "disagree": 0, "too_close_to_tell": 1}}, "all methods": {"on_each_member's_sign": {"agree": 3, "disagree": 0}, "on_each_pair's_order": {"agree": 1, "disagree": 2}}, "HSE06-D3(BJ) against r²SCAN+rVV10": {"on_each_member's_sign": {"agree": 3, "disagree": 0}, "on_each_pair's_order": {"agree": 3, "disagree": 0}, "mean_difference": -0.02, "mean_absolute_difference_as_percent_of_the_mean_size": 1.7, "mean_absolute_difference_in_changes_between_members_as_percent_of_their_mean_size": 13.3}, "rev-vdW-DF2 against r²SCAN+rVV10": {"on_each_member's_sign": {"agree": 3, "disagree": 0}, "on_each_pair's_order": {"agree": 2, "disagree": 0, "too_close_to_tell": 1}, "mean_difference": -0.18, "mean_absolute_difference_as_percent_of_the_mean_size": 9.6, "mean_absolute_difference_in_changes_between_members_as_percent_of_their_mean_size": 58.3}, "ωB97M-V against r²SCAN+rVV10": {"on_each_member's_sign": {"agree": 3, "disagree": 0}, "on_each_pair's_order": {"agree": 3, "disagree": 0}, "mean_difference": -0.03, "mean_absolute_difference_as_percent_of_the_mean_size": 2.6, "mean_absolute_difference_in_changes_between_members_as_percent_of_their_mean_size": 15.0}, "RPBE against r²SCAN+rVV10": {"on_each_member's_sign": {"agree": 3, "disagree": 0}, "on_each_pair's_order": {"agree": 1, "disagree": 2}, "mean_difference": -0.47, "mean_absolute_difference_as_percent_of_the_mean_size": 38.7, "mean_absolute_difference_in_changes_between_members_as_percent_of_their_mean_size": 255.0}}}, {"quantity": "the saddle's energy from the gas, in eV", "methods_and_checks": ["A model of a step in thermal atomic layer etching. Materials and reagents are varied systematically, so this pair needn't be a known or workable etch. A star marks what is bound to the surface. Each gas is the one written molecule, though some would condense or form dimers, as those of Al and Ga do strongly. Plane-wave PAW DFT on slabs in the DFT code, with no zero-point terms. A learned potential proposed the structures, r²SCAN+rVV10 converged them, and any other method is a single point on those. This sort missed our check against the temperatures at which chlorosilanes begin to exchange Cl for F on fluoride powders, which tests only an order. Over 14 cases, the path's highest point over the free reagent in r²SCAN+rVV10 put 16 of 22 like pairs (73%) in the measured order, where the mark was 75% and chance gives 50%. No other reagent or sort of surface was tested. Si(CH₃)₄, which doesn't react, lay above SiCl₄ on 5 of the 5 fluorides that have both values, where the mark was 5 of 6. No single step's measured barrier was found. RPBE has no dispersion term, so can put a state that dispersion binds, as it does a large adsorbed molecule, far too high. The methods' agreement is therefore also counted without it. A search with twice the effort and another seed led DFT to a highest saddle or a product over 0.1 eV lower in 8 of 28 repeated cases (by up to 1.19 eV), and to another sort of outcome in 3. On bare oxides alone, it found a lower one in 4 of 7. "], "members": [{"member": "amorphous Al₂O₃ with 7.2 F per nm²", "note": "F* + AlH(CH₃)₂ → H* + AlF(CH₃)₂. Al goes to a terminal F of the same Al atom. It's on the prepared surface, which can rebuild to a lower form. The path rises with no saddle."}, {"member": "fluorinated α-Al₂O₃(0001), with 10.2 F per nm²", "note": "F* + AlH(CH₃)₂ → H* + AlF(CH₃)₂. Al goes to a terminal F of the same Al atom. The Al–F bond is already made at the path's start, and its forming may have a barrier. In r²SCAN+rVV10 this path's own products lie 1.4 eV above the saddle. It's on the prepared surface, which can rebuild to a lower form. Its own record lists a doubt. Its saddle is very loose, or another motion's.", "r²SCAN+rVV10": -1.6, "HSE06-D3(BJ)": -1.57, "rev-vdW-DF2": -1.43, "RPBE": -0.79, "ωB97M-V": -1.6}, {"member": "fluorinated α-Al₂O₃(0001), with 15.3 F per nm²", "note": "F* + AlH(CH₃)₂ → H* + AlF(CH₃)₂. Al goes to a bridging F of the same Al atom. A learned potential found a lower route with no saddle. Its own record lists a doubt.", "r²SCAN+rVV10": 1.25, "HSE06-D3(BJ)": 1.16, "rev-vdW-DF2": 1.33, "RPBE": 2.07, "ωB97M-V": 1.26}], "agreement": {"margin": 0.03, "all methods but RPBE": {"on_each_member's_sign": {"agree": 2, "disagree": 0}, "on_each_pair's_order": {"agree": 1, "disagree": 0}}, "all methods": {"on_each_member's_sign": {"agree": 2, "disagree": 0}, "on_each_pair's_order": {"agree": 1, "disagree": 0}}, "HSE06-D3(BJ) against r²SCAN+rVV10": {"on_each_member's_sign": {"agree": 2, "disagree": 0}, "on_each_pair's_order": {"agree": 1, "disagree": 0}, "mean_difference": -0.03, "mean_absolute_difference_as_percent_of_the_mean_size": 4.2, "mean_absolute_difference_in_changes_between_members_as_percent_of_their_mean_size": 4.2}, "rev-vdW-DF2 against r²SCAN+rVV10": {"on_each_member's_sign": {"agree": 2, "disagree": 0}, "on_each_pair's_order": {"agree": 1, "disagree": 0}, "mean_difference": 0.125, "mean_absolute_difference_as_percent_of_the_mean_size": 8.8, "mean_absolute_difference_in_changes_between_members_as_percent_of_their_mean_size": 3.2}, "ωB97M-V against r²SCAN+rVV10": {"on_each_member's_sign": {"agree": 2, "disagree": 0}, "on_each_pair's_order": {"agree": 1, "disagree": 0}, "mean_difference": 0.005, "mean_absolute_difference_as_percent_of_the_mean_size": 0.4, "mean_absolute_difference_in_changes_between_members_as_percent_of_their_mean_size": 0.4}, "RPBE against r²SCAN+rVV10": {"on_each_member's_sign": {"agree": 2, "disagree": 0}, "on_each_pair's_order": {"agree": 1, "disagree": 0}, "mean_difference": 0.815, "mean_absolute_difference_as_percent_of_the_mean_size": 57.2, "mean_absolute_difference_in_changes_between_members_as_percent_of_their_mean_size": 0.4}}}, {"quantity": "the adsorption energy, in eV", "methods_and_checks": ["A model of a step in thermal atomic layer etching. Materials and reagents are varied systematically, so this pair needn't be a known or workable etch. A star marks what is bound to the surface. Each gas is the one written molecule, though some would condense or form dimers, as those of Al and Ga do strongly. Plane-wave PAW DFT on slabs in the DFT code, with no zero-point terms. A learned potential proposed the structures, r²SCAN+rVV10 converged them, and any other method is a single point on those. This sort missed our check against the temperatures at which chlorosilanes begin to exchange Cl for F on fluoride powders, which tests only an order. Over 14 cases, the path's highest point over the free reagent in r²SCAN+rVV10 put 16 of 22 like pairs (73%) in the measured order, where the mark was 75% and chance gives 50%. No other reagent or sort of surface was tested. Si(CH₃)₄, which doesn't react, lay above SiCl₄ on 5 of the 5 fluorides that have both values, where the mark was 5 of 6. No single step's measured barrier was found. RPBE has no dispersion term, so can put a state that dispersion binds, as it does a large adsorbed molecule, far too high. The methods' agreement is therefore also counted without it. A search with twice the effort and another seed led DFT to a highest saddle or a product over 0.1 eV lower in 8 of 28 repeated cases (by up to 1.19 eV), and to another sort of outcome in 3. On bare oxides alone, it found a lower one in 4 of 7. "], "members": [{"member": "amorphous Al₂O₃ with 7.2 F per nm²", "note": "F* + AlH(CH₃)₂ → H* + AlF(CH₃)₂. The gas is bound as an adduct, by its Al to the surface's O. It's on the prepared surface, which can rebuild to a lower form. Its own record lists a doubt.", "r²SCAN+rVV10": -1.87, "HSE06-D3(BJ)": -1.91, "rev-vdW-DF2": -1.54, "RPBE": -0.68, "ωB97M-V": -1.79}, {"member": "fluorinated α-Al₂O₃(0001), with 10.2 F per nm²", "note": "F* + AlH(CH₃)₂ → H* + AlF(CH₃)₂. The gas is bound as an adduct, by its Al to the surface's F. It's on the prepared surface, which can rebuild to a lower form. Its own record lists a doubt.", "r²SCAN+rVV10": -1.83, "HSE06-D3(BJ)": -1.86, "rev-vdW-DF2": -1.64, "RPBE": -1.07, "ωB97M-V": -1.77}, {"member": "fluorinated α-Al₂O₃(0001), with 15.3 F per nm²", "note": "F* + AlH(CH₃)₂ → H* + AlF(CH₃)₂. Its own record lists a doubt.", "r²SCAN+rVV10": -0.39, "HSE06-D3(BJ)": -0.46, "rev-vdW-DF2": -0.32, "RPBE": 0.23, "ωB97M-V": -0.41}], "agreement": {"margin": 0.03, "all methods but RPBE": {"on_each_member's_sign": {"agree": 3, "disagree": 0}, "on_each_pair's_order": {"agree": 2, "disagree": 1}}, "all methods": {"on_each_member's_sign": {"agree": 2, "disagree": 1}, "on_each_pair's_order": {"agree": 2, "disagree": 1}}, "HSE06-D3(BJ) against r²SCAN+rVV10": {"on_each_member's_sign": {"agree": 3, "disagree": 0}, "on_each_pair's_order": {"agree": 3, "disagree": 0}, "mean_difference": -0.0467, "mean_absolute_difference_as_percent_of_the_mean_size": 3.4, "mean_absolute_difference_in_changes_between_members_as_percent_of_their_mean_size": 2.7}, "rev-vdW-DF2 against r²SCAN+rVV10": {"on_each_member's_sign": {"agree": 3, "disagree": 0}, "on_each_pair's_order": {"agree": 2, "disagree": 1}, "mean_difference": 0.197, "mean_absolute_difference_as_percent_of_the_mean_size": 14.4, "mean_absolute_difference_in_changes_between_members_as_percent_of_their_mean_size": 17.6}, "ωB97M-V against r²SCAN+rVV10": {"on_each_member's_sign": {"agree": 3, "disagree": 0}, "on_each_pair's_order": {"agree": 2, "disagree": 0, "too_close_to_tell": 1}, "mean_difference": 0.04, "mean_absolute_difference_as_percent_of_the_mean_size": 3.9, "mean_absolute_difference_in_changes_between_members_as_percent_of_their_mean_size": 6.8}, "RPBE against r²SCAN+rVV10": {"on_each_member's_sign": {"agree": 2, "disagree": 1}, "on_each_pair's_order": {"agree": 2, "disagree": 1}, "mean_difference": 0.857, "mean_absolute_difference_as_percent_of_the_mean_size": 62.8, "mean_absolute_difference_in_changes_between_members_as_percent_of_their_mean_size": 38.5}}}, {"quantity": "the reaction energy, in eV", "methods_and_checks": ["A model of a step in thermal atomic layer etching. Materials and reagents are varied systematically, so this pair needn't be a known or workable etch. A star marks what is bound to the surface. Each gas is the one written molecule, though some would condense or form dimers, as those of Al and Ga do strongly. Plane-wave PAW DFT on slabs in the DFT code, with no zero-point terms. A learned potential proposed the structures, r²SCAN+rVV10 converged them, and any other method is a single point on those. This sort missed our check against the temperatures at which chlorosilanes begin to exchange Cl for F on fluoride powders, which tests only an order. Over 14 cases, the path's highest point over the free reagent in r²SCAN+rVV10 put 16 of 22 like pairs (73%) in the measured order, where the mark was 75% and chance gives 50%. No other reagent or sort of surface was tested. Si(CH₃)₄, which doesn't react, lay above SiCl₄ on 5 of the 5 fluorides that have both values, where the mark was 5 of 6. No single step's measured barrier was found. RPBE has no dispersion term, so can put a state that dispersion binds, as it does a large adsorbed molecule, far too high. The methods' agreement is therefore also counted without it. A search with twice the effort and another seed led DFT to a highest saddle or a product over 0.1 eV lower in 8 of 28 repeated cases (by up to 1.19 eV), and to another sort of outcome in 3. On bare oxides alone, it found a lower one in 4 of 7. "], "members": [{"member": "amorphous Al₂O₃ with 7.2 F per nm²", "note": "F* + AlH(CH₃)₂ → H* + AlF(CH₃)₂. It's on the prepared surface, which can rebuild to a lower form. Its own record lists a doubt.", "r²SCAN+rVV10": -0.14, "HSE06-D3(BJ)": -0.15, "rev-vdW-DF2": -0.2, "RPBE": -0.2, "ωB97M-V": -0.17}, {"member": "fluorinated α-Al₂O₃(0001), with 10.2 F per nm²", "note": "F* + AlH(CH₃)₂ → H* + AlF(CH₃)₂. It's on the prepared surface, which can rebuild to a lower form. Its own record lists a doubt.", "r²SCAN+rVV10": -0.23, "HSE06-D3(BJ)": -0.23, "rev-vdW-DF2": -0.29, "RPBE": -0.28, "ωB97M-V": -0.26}, {"member": "fluorinated α-Al₂O₃(0001), with 15.3 F per nm²", "note": "F* + AlH(CH₃)₂ → H* + AlF(CH₃)₂. Its own record lists a doubt.", "r²SCAN+rVV10": 0.25, "HSE06-D3(BJ)": 0.14, "rev-vdW-DF2": 0.1, "RPBE": -0.09, "ωB97M-V": 0.24}], "agreement": {"margin": 0.03, "all methods but RPBE": {"on_each_member's_sign": {"agree": 3, "disagree": 0}, "on_each_pair's_order": {"agree": 3, "disagree": 0}}, "all methods": {"on_each_member's_sign": {"agree": 2, "disagree": 1}, "on_each_pair's_order": {"agree": 3, "disagree": 0}}, "HSE06-D3(BJ) against r²SCAN+rVV10": {"on_each_member's_sign": {"agree": 3, "disagree": 0}, "on_each_pair's_order": {"agree": 3, "disagree": 0}, "mean_difference": -0.04, "mean_absolute_difference_as_percent_of_the_mean_size": 19.4, "mean_absolute_difference_in_changes_between_members_as_percent_of_their_mean_size": 22.9}, "rev-vdW-DF2 against r²SCAN+rVV10": {"on_each_member's_sign": {"agree": 3, "disagree": 0}, "on_each_pair's_order": {"agree": 3, "disagree": 0}, "mean_difference": -0.09, "mean_absolute_difference_as_percent_of_the_mean_size": 43.5, "mean_absolute_difference_in_changes_between_members_as_percent_of_their_mean_size": 18.8}, "ωB97M-V against r²SCAN+rVV10": {"on_each_member's_sign": {"agree": 3, "disagree": 0}, "on_each_pair's_order": {"agree": 3, "disagree": 0}, "mean_difference": -0.0233, "mean_absolute_difference_as_percent_of_the_mean_size": 11.3, "mean_absolute_difference_in_changes_between_members_as_percent_of_their_mean_size": 4.2}, "RPBE against r²SCAN+rVV10": {"on_each_member's_sign": {"agree": 2, "disagree": 1}, "on_each_pair's_order": {"agree": 3, "disagree": 0}, "mean_difference": -0.15, "mean_absolute_difference_as_percent_of_the_mean_size": 72.6, "mean_absolute_difference_in_changes_between_members_as_percent_of_their_mean_size": 60.4}}}]}